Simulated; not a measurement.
{"formula": "Cs2NpF8", "space_group": "I4/mmm", "property": "refractive index and optical absorption", "method": {"name": "r²SCAN by independent particles, moved to HSE06's gap, without excitons, local fields, phonons or spin–orbit coupling", "program": "dft", "known_error": "We have no test on magnets, and in our tests on 54 other crystals with direct gaps over 1.2 eV, it missed the refractive index measured below the gap by 3% on average."}, "notes": ["Spin–orbit coupling, which is left out, splits a partly filled f shell, and may change the gap and this spectrum markedly.", "The onsets share the error of HSE06's gap. We have no test on such magnets, and in our tests on four magnetic dioxides of actinides HSE06 missed the measured gap by 0.3 eV on average.", "Coordinates of k are in the reciprocal axes of the conventional cell.", "The remaining notes are on the crystal's structure and ground state.", "A partly filled 5f shell has several states in r²SCAN, and a calculation can end in one that is up to 0.1 eV per atom above the lowest, with another gap and another ranking of the magnetic orders.", "The ground state's moments on neptunium are the spins alone, without the orbital moments that spin–orbit coupling brings. The real moments on neptunium, and their order, may be quite different, or they may vanish.", "r²SCAN puts the filled 5f levels of neptunium too high and the empty ones too low, so the real gap may be much wider than r²SCAN's, as it was by 1.5 to 2 eV in our tests of three dioxides.", "With spin–orbit coupling a gap in r²SCAN is usually too narrow, so it needn't be nearer the real one than the gap without.", "r²SCAN can choose the wrong magnetic order, or give one to a crystal that really has none."], "caution": "Some of these results are doubtful; see the notes after them.", "structure": {"cell": {"a": 7.061, "c": 11.173}, "sites": [["Cs", "4d", 0, 0.5, 0.25], ["Np", "2a", 0, 0, 0], ["F", "16m", 0.1732, 0.1732, 0.1091]], "relaxed_in": "r²SCAN", "starting_structure": "a guess, made by putting other elements into another crystal's structure, and relaxing or resizing it with learned potentials"}, "values": {"refractive_index_at_long_wavelengths": 1.48, "electronic_permittivity": 2.2, "refractive_index_at_589_nm": 1.51, "refractive_index_at_589_nm_by_polarisation": {"across c": 1.5, "along c": 1.52}, "birefringence_at_long_wavelengths": 0.016, "birefringence_at_589_nm": 0.019, "abbe_number": 32, "onset_of_direct_absorption_at_1_per_μm_eV": 4.88, "onset_above_band_gap_eV": 1.65, "onset_of_direct_absorption_at_10_per_μm_eV": 4.97, "direct_absorption_at_589_nm_per_μm": 0, "efficiency_of_an_ideal_solar_cell_0.5_μm_thick_by_direct_absorption_percent": 0.1}, "ground_state": {"method": "r²SCAN", "program": "dft", "energy_above_hull_meV_per_atom": 0, "magnetic_order": "ferromagnetic", "kind_of_order_is_decided_in_this_method": false}, "notes_on_the_results": {"notes": ["Every transition is moved up by 2.34 eV, which makes the least direct gap 3.25 eV, as in HSE06. That is also its band gap, to within 0.02 eV.", "The transition across r²SCAN's least direct gap, at the zone-boundary point k = (0, 0, 1), is forbidden or nearly so: its Kane energy 2|p|²/m is under 0.01 eV. No transition at that point up to 3.0 eV higher has a mean Kane energy of 1 eV.", "Direct absorption that is under 1 per μm, but can still matter in a thick piece, begins at the least direct gap of 3.25 eV.", "Some polarisation reaches 1 per μm at 4.76 eV, and at 4.94 eV all of them do, a spread of 0.19 eV. By axis, it is first reached at 4.94 eV across c and 4.76 eV along c. In between, the strongest absorption falls back to 0.31 per μm, at 4.86 eV.", "Up to 10 eV, the mean ε₂, smoothed by 0.1 eV, has 6 peaks, of which the lowest in energy and the most prominent are 0.73 at 5.0 eV, 2.5 at 6.3 eV, 2.0 at 7.8 eV and 2.5 at 9.4 eV.", "The shift exceeds the gap that it corrects, so the strength of the absorption near the edge is uncertain. Where that absorption is strong, the index is uncertain too, even at long wavelengths. In a magnet one shift for all transitions is crude, and those within an ion's own shell, which colour many such crystals, are missing. With Np, spin–orbit coupling could lower the edge by anything from almost nothing to about 1.2 eV, and no value from this spectrum is corrected for that. If p, d or f levels of Np form a band edge, spin–orbit coupling mixes them, which can brighten a weak or forbidden transition, though not one that parity forbids, and can shrink the spread between polarisations. r²SCAN misplaces the f levels of Np, so the transitions from or to them are unreliable.", "The remaining notes are on the crystal's structure and ground state.", "The magnetic order is undecided, since the lowest states are too close to rank with confidence."]}, "run_times": {"this_property": ["HSE06 single point with band energies, 2 runs (11 atoms, 3×3×3 k-mesh, bands at 6 k-points, spin-polarised): 65 s to 1.9 min each on 16 vCPUs (AMD EPYC).", "PBEsol+U single point, 2 runs (11 atoms, 2×2×2 k-mesh, spin-polarised): 8 s each on 4 vCPUs (Intel Xeon).", "PBEsol+U search for the lowest filling of the orbitals (11 atoms, 2×2×2 k-mesh, spin-polarised, light settings): 56 s on 4 vCPUs (Intel Xeon).", "r²SCAN single point with independent-particle optics, 2 runs (11 atoms, 128 k-points, spin-polarised): 38 s (1 k-point for the optics, 29 empty bands) and 9.2 min (63 empty bands, k·p interpolation between the k-points) on 4 vCPUs (Intel Xeon).", "Together these used 92 vCPU-minutes."]}}